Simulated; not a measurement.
{"formula": "Cu4Au5Ga", "space_group": "P4/mmm", "property": "optical response and colour of a metal", "method": {"name": "r²SCAN", "program": "dft", "known_error": "In our tests on 21 metals, its reflectance near 633 nm missed the measured one by 4 percentage points in the median, but by 19 to 28 in copper, TiN and AuAl₂, and in an earlier test by 38 in VN."}, "notes": ["The spectrum is that of independent particles, without local fields or spin–orbit coupling. The free electrons' damping isn't calculated, but taken as 0.1 eV. The transitions between bands are smeared by 0.1 eV, and their lifetimes, which would smooth peaks and dips, are left out.", "A reflectance is a flat surface's at normal incidence, and the colour is that of its mirror reflection in daylight. They and ε are means over polarisations. The film is free-standing and has that mean ε, and the sunlight is AM1.5G. The sphere is far smaller than the wavelength, and a value for a range is a mean over photon energy.", "r²SCAN puts the filled d bands of Cu and Au too high, so any transitions from them begin too low, in a true metal by some tenths of an eV.", "The lowest plasmon is taken as the first energy at which ε₁ rises through zero with an ε₂ under 2, or under 5 if that zero is sharp."], "caution": "The crystal's structure or ground state is in some doubt; see the notes after the results.", "structure": {"cell": {"a": 3.157, "c": 14.992}, "sites": [["Cu", "2g", 0, 0, 0.0973], ["Cu", "2g", 0, 0, 0.2913], ["Au", "1c", 0.5, 0.5, 0], ["Au", "2h", 0.5, 0.5, 0.1945], ["Au", "2h", 0.5, 0.5, 0.3918], ["Ga", "1b", 0, 0, 0.5]], "relaxed_in": "r²SCAN", "starting_structure": "a calculated one from the Alexandria database"}, "values": {"unscreened_plasma_energy_of_free_electrons_eV": 8.03, "least_unscreened_plasma_energy_over_polarisations_eV": 7.62, "polarisation_of_plasmon_and_onset": "none, as they are those of the mean ε", "lowest_plasmon_eV": null, "interband_onset_eV": null, "reflectance_percent": {"450 nm": 52, "550 nm": 70, "633 nm": 81, "650 nm": 84}, "permittivity_at_633_nm": {"ε1": -14, "ε2": 6.4}, "interband_ε2": {"0.5 eV": 85, "0.75 eV": 30, "1 eV": 13, "1.25 eV": 8.7, "1.5 eV": 7.0, "2 eV": 5.7, "3 eV": 7.5, "5 eV": 5.0}, "plasmonic_quality_−ε1/ε2_at_633_nm": 2.2, "colour_CIELAB": {"L*": 87, "a*": 2, "b*": 15, "C*": 15}, "sunlight_absorbed_by_an_opaque_piece_percent": 19, "daylight_through_a_10_nm_film_percent": 43, "width_of_hyperbolic_range_eV": 0.0, "absorption_of_a_small_sphere_in_water_um2_per_um3": {"400 to 700 nm": 26, "700 to 1350 nm": 1.3}, "mean_interband_ε2_from_800_to_2500_nm": 23}, "ground_state": {"method": "r²SCAN", "program": "dft", "energy_above_hull_meV_per_atom": 41, "magnetic_order": "none"}, "notes_on_the_results": {"notes": ["The free electrons' plasma energy is 8.03 eV (8.2 across c and 7.6 along c). The mean ε₁ first rises through zero at 6.14 eV, but with an ε₂ of 4.5 that is too damped to count as a plasmon. With such a loss a zero counts only if its width is under a fifth of its energy, and this one's width is more than that energy. The mean ε has no plasmon up to 22 eV.", "Up to 8 eV, the mean ε₂ of the transitions between bands has a local peak of 8.3 at 2.8 eV. It is already over 1 at 0.3 eV, the lowest energy that is looked at, so no onset is given.", "The absorption of a small sphere of it in water has no strong, clear peak between 0.5 and 5 eV, but rises to 79 μm² per μm³ by 5 eV. The sphere's plasmon needs ε₁ near −3.5 and a small ε₂.", "From 6.06 eV to 6.22 eV, ε₁ is negative for one polarisation and positive for another, and that is the widest of several such stretches. But to count as hyperbolic it has to be larger in size than ε₂ in both, and no such range is 0.05 eV wide. Within that stretch it comes nearest at 6.16 eV, where ε is 0.08 + 4.6i across c and −0.08 + 4.4i along c.", "The remaining notes are on the crystal's structure and ground state.", "The crystal's relaxation moved far from the starting structure."]}, "run_times": {"this_property": ["r²SCAN single point with independent-particle optics (10 atoms, 392 k-points, 142 bands, k·p interpolation between the k-points): 1.7 min on 4 vCPUs (AMD EPYC)."]}}